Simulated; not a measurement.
{"film": "amorphous In–Ga–Zn oxide (In:Ga:Zn = 2:1:2)", "defect": "two H in an oxygen vacancy", "method": "Plane-wave PAW DFT in VASP 6.6.1, with the potentials In_d, Ga_d_GW, Zn, O and H, at 450 eV, in a periodic amorphous cell of about 72 metal atoms, made self-consistent at the one k-point (¼, ¼, ¼). Each run begins with a rough one in PBEsol, which in a charged cell gives a BRMIX warning, as it starts from neutral atoms. Every run is a single point at a structure that r²SCAN relaxed in our DFT code, in a cell that a learned potential had quenched. A defect's structure is a minimum from a search about one site. It needn't be the lowest there, nor its charge the stable one. The cell has one defect for about 100 O, and a uniform background cancels any charge. Its O are matched to the perfect film's by the least movement, which also names any vacant site, and a distance from the defect is from the nearest of that site and its H. r²SCAN and LAK are meta-GGAs, and HSE06 is a screened hybrid. A quadrupole coupling, as NMR sees it, is C_Q = eQV_zz/h, where V_zz is the largest principal value in size of the electric field gradient at the nucleus, with the atoms at rest and no spin. η is that tensor's asymmetry, from 0 to 1, and near 1 the sign of C_Q means little. Q is 2.85783 for ²H, −25.58 for ¹⁷O, 772 for ¹¹⁵In, 107 for ⁷¹Ga and 122 for ⁶⁷Zn, in mb (Pyykkö, Mol. Phys. 116, 1328, 2018), the last good to 8%. The cores are frozen, so their polarisation is left out. The atoms described are any H, any hydroxyl's O, the nearest metal to any H on metal and, where electrons are trapped, the nearby metal or pair of metals whose spheres gain most s electrons in r²SCAN. Beside an H, those must also match the metals that hold the electrons in our DFT code. If that leaves no O or no metal, the most changed one is added, which is that within 4 Å whose 1s level the defect moves most, up or down. In, Ga and Zn count as bonded to O within 2.65, 2.35 and 2.5 Å, and to H within 2.45, 2.2 and 2.25, and H to O within 1.3.", "film's_making": "The film is modelled by 7 cubic, periodic and stoichiometric cells of 161 atoms, with no surface and no hydrogen of their own. A learned potential cooled each from a melt, at 10 K/ps from 1,900 to 700 K, at no pressure. 1 more of this film's cells was dropped for beginning to crystallise. r²SCAN relaxed the cells to zero pressure, though a cube keeps a shear stress of about 1 GPa, and aged them: it put a vacancy (neutral, and +2) or a proton at each O, or a hydride beside each metal atom, relaxed, undid that and relaxed again, and kept any form that was over 0.04 eV lower with no O–O or metal–metal bond. A wider search can still find lower ones. A sputtered or ALD film isn't made so, and its structure may differ.", "known_errors": "Against PySCF's r²SCAN with all electrons in 11 small molecules, the gradients at In, Ga and Zn were on average 10 to 12% too small with the usual potentials, and 2 to 4% with semicore ones, which free the next s and p shells. With either they were about 4% too small at O, and 3% too large at H. In four cells of amorphous InGaZnO₄, semicore potentials raised In's by 10%, Ga's by 9% and Zn's by 4%. No value here is corrected for that. In five defects' cells with the usual potentials, a cutoff of 600 eV or four k-points moved an element's in r²SCAN by under 1% on average. No larger cell was tried, and no second code has repeated a film.", "lab_check": "Against seven measured couplings of Zn, Ga and O in crystalline oxides and hydroxides, r²SCAN's median miss was 20%, which misses our bar of 15%, LAK's 20% and HSE06's 18%. r²SCAN's were 20 to 26% too small at three Ga, 43% at the one Zn, and up to 17% too large at three O. With semicore potentials, which we tried afterwards, its median miss was 18%. We found none at In or H, or in a film.", "series": "Quadrupole couplings: pairs of H in oxygen vacancies in amorphous In–Ga–Zn oxide (In:Ga:Zn = 2:1:2)", "cell": {"name": "cell 3, site 116", "atoms_with_no_defect": "In28 Ga14 Zn28 O91", "side_Å": 12.62, "film's_density_g/cm³": 6.03}, "charge": "+2", "hydrogen_is": "one H on metal and a hydroxyl", "metals_about_the_vacant_site_in_the_perfect_film": "In3Ga", "atoms_within_4_Å_of_the_defect_or_described_below,_by_their_numbers_in_this_cell,_xyz_in_Å": "the vacant site: 0.22 0.00 0.15; H 160: 0.00 0.00 0.00; H 161: -3.08 -2.00 0.23; O 144: -3.72 -2.38 -0.41; Ga 41: -0.93 0.23 -1.25; O 73: -2.52 -1.20 1.66; O 120: 1.33 0.69 2.01; Zn 52: -3.93 -2.50 2.30; In 1: -0.67 -0.05 2.28; In 25: 1.75 -1.95 0.42; In 21: 1.38 2.24 0.19; Ga 36: -3.28 0.41 1.08; Zn 62: -5.63 -1.79 -0.03; O 124: 0.25 -2.01 1.89; In 0: -2.86 -3.78 -1.72; Zn 65: -3.60 -0.77 -2.08; Zn 45: -1.07 -3.49 1.39; O 87: -2.72 0.61 -0.81; O 118: -2.78 -4.16 2.06; O 113: 2.41 1.15 -1.33; O 70: -1.24 -1.35 -2.23; O 151: -5.06 0.06 0.78; O 101: -0.46 2.83 -0.51; O 84: 1.64 -1.95 -1.57; O 111: -0.92 -3.94 -0.54; O 107: -0.28 1.25 -2.72; O 105: -2.00 1.55 1.72; O 153: -5.87 -2.12 2.07; O 121: -5.56 -0.46 -1.63; O 104: -3.79 -2.43 -3.16; O 82: 3.58 -1.04 0.88; Zn 46: 1.58 1.17 -3.15; Zn 69: 3.83 -0.15 -0.79; O 149: -3.01 -5.62 -0.81; Zn 57: 3.11 -0.15 2.60; In 20: 0.10 -3.11 -2.37; Zn 59: 1.38 2.44 3.08", "nuclei": [{"nucleus": "²H of atom 160", "is": "an H on metal", "neighbours_(and_how_many_O_each_metal_has)": "Ga at 1.57 Å (3 O), In at 2.38 Å (5 O); nearest O at 2.50 and 2.77 Å", "C_Q_MHz": {"r²SCAN": 0.073, "LAK": 0.076, "HSE06": 0.073}, "η": {"r²SCAN": 0.03, "LAK": 0.03, "HSE06": 0.04}}, {"nucleus": "²H of atom 161", "is": "a hydroxyl's H", "neighbours_(and_how_many_O_each_metal_has)": "nearest O at 0.990 and 1.74 Å; its O has Zn at 2.03 Å (5 O), In at 2.10 Å (5 O), Zn at 2.32 Å (6 O)", "C_Q_MHz": {"r²SCAN": 0.215, "LAK": 0.213, "HSE06": 0.215}, "η": {"r²SCAN": 0.05, "LAK": 0.05, "HSE06": 0.05}}, {"nucleus": "¹⁷O of atom 144", "is": "a hydroxyl's O", "neighbours_(and_how_many_O_each_metal_has)": "Zn at 2.03 Å (5 O), In at 2.10 Å (5 O), Zn at 2.32 Å (6 O); H at 0.990 Å", "from_the_defect_Å": 0.99, "in_the_perfect_film": "Zn at 1.94 Å (5 O), In at 2.04 Å (5 O), Zn at 2.20 Å (5 O), Zn at 2.32 Å (6 O)", "moved_from_there_Å": 0.18, "in_the_perfect_film_in_r²SCAN": {"C_Q_MHz": -4.07, "η": 0.39}, "C_Q_MHz": {"r²SCAN": -4.97, "LAK": -5.28, "HSE06": 5.09}, "η": {"r²SCAN": 1.0, "LAK": 0.87, "HSE06": 0.96}}, {"nucleus": "⁷¹Ga of atom 41", "is": "the nearest metal to an H on metal", "neighbours": "O at 1.89, 1.89 and 1.90 Å; H at 1.57 Å; nearest metal Zn at 2.97 Å", "from_the_defect_Å": 1.57, "in_the_perfect_film": "O at 1.82, 1.86, 1.87 and 1.90 Å; nearest metal In at 2.96 Å", "moved_from_there_Å": 0.07, "in_the_perfect_film_in_r²SCAN": {"C_Q_MHz": -11.8, "η": 0.68}, "C_Q_MHz": {"r²SCAN": -15.9, "LAK": -15.8, "HSE06": -16.1}, "η": {"r²SCAN": 0.57, "LAK": 0.58, "HSE06": 0.58}}], "other_atoms_within_4_Å": {"columns": "the atom (and its neighbours), its distance from the defect in Å, C_Q in MHz in the perfect film in r²SCAN, the same here in r²SCAN, LAK and HSE06, and η here in r²SCAN", "rows": ["O 73 (InGaZn) 1.73 4.29 3.09 2.81 3.31 0.46", "O 120 (In2Zn2) 2.27 -3.80 -2.90 -2.84 -2.92 0.42", "Zn 52 (4 O, was 5 O) 2.30 6.7 -11.3 -11.6 -12.1 0.77", "In 1 (5 O and 1 H, was 6 O) 2.30 120 102 99 107 0.55", "In 25 (4 O, was 5 O) 2.49 -199 -252 -250 -267 0.94", "In 21 (5 O) 2.52 -219 -267 -266 -281 0.60", "Ga 36 (4 O) 2.56 26.5 -27.7 -28.0 -29.0 0.71", "Zn 62 (5 O) 2.58 -11.7 -15.8 16.2 -16.1 1.00", "O 124 (In3Zn) 2.65 -1.44 -1.53 -1.49 -1.58 0.79", "In 0 (5 O) 2.65 301 301 297 315 0.29", "Zn 65 (6 O) 2.67 13.9 15.6 16.0 15.7 0.44", "Zn 45 (4 O) 2.76 18.2 17.1 17.5 17.4 0.77", "O 87 (Ga2Zn2) 2.83 2.46 2.59 2.47 2.69 0.92", "O 118 (In2Zn2) 2.85 1.95 1.16 1.14 1.22 0.98", "O 113 (In2Zn2) 2.88 -1.48 -1.85 -1.78 -1.93 0.81", "O 70 (In2GaZn) 2.89 3.05 2.97 2.86 3.08 0.50", "O 151 (Ga2Zn2) 2.91 4.70 4.23 4.12 4.33 0.77", "O 101 (In3) 2.91 5.69 5.01 4.66 5.28 0.35", "O 84 (In3) 2.96 5.49 5.50 5.02 5.81 0.83", "O 111 (In2GaZn) 3.00 2.42 2.56 2.45 2.61 0.44", "O 107 (In2GaZn) 3.01 -3.73 -3.37 -3.31 -3.45 0.66", "O 105 (In2Ga) 3.06 5.73 6.08 5.71 6.29 0.08", "O 153 (InZn3) 3.35 -3.59 -4.26 -4.12 -4.38 0.52", "O 121 (GaZn3) 3.46 -1.68 -1.82 -1.77 -1.90 0.57", "O 104 (In2GaZn) 3.49 4.44 4.06 3.78 4.27 0.82", "O 82 (In2Zn2) 3.59 2.37 2.02 1.94 2.11 0.94", "Zn 46 (4 O) 3.71 -25.9 -24.2 -24.4 -25.1 0.95", "Zn 69 (4 O) 3.73 19.8 18.1 18.5 18.5 0.39", "O 149 (In3Ga) 3.77 1.93 -2.43 -2.27 -2.58 0.94", "Zn 57 (4 O) 3.79 -13.8 8.6 9.0 9.0 0.79", "In 20 (6 O) 3.91 -147 -130 -128 -136 0.27", "Zn 59 (4 O) 3.98 27.6 22.6 23.1 23.1 0.71"]}, "run_times": ["r²SCAN ground state, with core levels and field gradients, in VASP, 2 runs (161 to 162 atoms): 545 to 564 s each on 16 vCPUs (AMD EPYC, Intel Xeon).", "LAK ground state, with core levels and field gradients, in VASP (162 atoms): 818 s on 16 vCPUs (AMD EPYC).", "HSE06 ground state, with core levels and field gradients, in VASP (162 atoms): 2,995 s on 16 vCPUs (AMD EPYC)."]}